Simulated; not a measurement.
{"series": "Capture at the levels of Ga_Hf in Hf₀.₅Zr₀.₅O₂ in hafnia's polar orthorhombic form, with Hf and Zr in alternate (001) planes", "what_changes": "the charge", "about": "These values are gathered from the members' own records, and the series may have further members that aren't given here. A pair of members is compared in the methods that have both. The methods disagree on it if two put it in opposite orders, each by more than any stated margin, and it's otherwise too close to tell if one is within that margin. Signs are counted likewise. A percentage is null where the mean size is within the margin. Agreement between methods doesn't show that they're right.", "quantities": [{"quantity": "the level above the valence band, in eV", "methods_and_checks": ["DFT, in supercells of 120 to 224 sites, with the screened hybrid HSE06, r²SCAN with 1/ε∞ of exact exchange (DD-r²SCAN), the middle-range hybrid HISS and plain r²SCAN. Each has its own band edges and its own curves, along the line between the two charges' minima. A small v is a vacancy. HSE06's levels passed their lab check, missing 55 measured ones, mostly in Si, Ge and GaN, by 0.13 eV on average (10% of the gap), while HISS's and r²SCAN's failed it. HSE06's differences within a host missed by 0.14 eV, nearly their own mean size, its only three in oxides were about 0.4 eV too shallow, and no gate oxide or silicon nitride was checked."], "members": [{"member": "(0/-1)", "note": "Its own record has further notes. The search for starts, in HSE06 or r²SCAN, met a state well under its own lowest Ga_Hf(0), at this charge or another, in which the host had rearranged further or another defect had formed. That state wasn't taken as a start.", "HSE06": 0.87, "DD-r²SCAN": 1.31, "HISS": 1.43, "r²SCAN": 0.23}, {"member": "(-1/-2)", "note": "-2 is never the stable charge. Its own record has further notes. It's outside the gap in r²SCAN.", "HSE06": 5.46, "DD-r²SCAN": 5.9, "HISS": 6.2, "r²SCAN": 4.62}, {"member": "(-2/-3)", "note": "-2 is never the stable charge. Its own record has further notes."}]}, {"quantity": "the mean of the two charges' relaxation energies, in eV", "methods_and_checks": ["DFT, in supercells of 120 to 224 sites, with the screened hybrid HSE06, r²SCAN with 1/ε∞ of exact exchange (DD-r²SCAN), the middle-range hybrid HISS and plain r²SCAN. Each has its own band edges and its own curves, along the line between the two charges' minima. A small v is a vacancy. These missed their lab check: 20 in HSE06, mostly in GaN, were too large by 0.17 eV on average (53% of their mean), as an offset and not a factor, though changes within a host were good to 28%."], "members": [{"member": "(0/-1)", "note": "Its own record has further notes. HSE06's, DD-r²SCAN's and r²SCAN's rest on an extended curve.", "HSE06": 1.28, "DD-r²SCAN": 1.39, "HISS": 1.52, "r²SCAN": 0.95}, {"member": "(-1/-2)", "note": "-2 is never the stable charge. Its own record has further notes. HSE06's, DD-r²SCAN's, HISS's and r²SCAN's rest on an extended curve.", "HSE06": 1.25, "HISS": 1.48, "r²SCAN": 1.05}, {"member": "(-2/-3)", "note": "-2 is never the stable charge. Its own record has further notes."}]}, {"quantity": "the classical barrier to capturing an electron, in eV, where the level is in the gap and the curves give one under 2.5", "methods_and_checks": ["DFT, in supercells of 120 to 224 sites, with the screened hybrid HSE06, r²SCAN with 1/ε∞ of exact exchange (DD-r²SCAN), the middle-range hybrid HISS and plain r²SCAN. Each has its own band edges and its own curves, along the line between the two charges' minima. A small v is a vacancy. These missed their lab check: half of 16 in HSE06 were 0.12 to 2.3 eV where the measured activation energy is under 0.09, so a high one doesn't show that the real capture is slow."], "members": [{"member": "(0/-1)", "note": "Its own record has further notes."}, {"member": "(-1/-2)", "note": "-2 is never the stable charge. Its own record has further notes. HSE06's, DD-r²SCAN's and HISS's rest on an extended curve."}, {"member": "(-2/-3)", "note": "-2 is never the stable charge. Its own record has further notes."}]}]}